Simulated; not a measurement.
{"series": "the reactions of one O vacancy (at O101, a vacancy of O) in a stack of amorphous SiO₂ on amorphous InGaZnO₄ (model 2), by the reagent", "what_changes": "the reagent", "about": "These values are gathered from the members' own records, and the series may have further members that aren't given here. A pair of members is compared in the methods that have both. The methods disagree on it if two put it in opposite orders, each by more than any stated margin, and it's otherwise too close to tell if one is within that margin. Signs are counted likewise. A percentage is null where the mean size is within the margin. Agreement between methods doesn't show that they're right.", "quantities": [{"quantity": "the barrier from the start, in eV", "methods_and_checks": [{"for": ["H that leaves"], "about": "Plane-wave PAW DFT, with waves that fade out about a cutoff of 510 eV and end at 561, the one k-point (¼, ¼, ¼) and 0.01 eV of Gaussian smearing. A learned potential proposed each route, and r²SCAN and HSE06 each relaxed its ends and its elastic band, unless a member's note says otherwise. The other hybrids are single points on HSE06's path, and the other functionals on r²SCAN's. Each member has its own lowest route, so the partner atoms can differ, as well as what the series changes. A route has a start and an end. Each is this route's own local minimum, with the reactants or the products side by side, and their lowest form can lie well under it. Against 10 measured activation energies of H₂'s reaction with dangling bonds and of the H's loss, with zero-point terms, HSE06 was 0.35 eV off on average (16% of their size). That missed our marks, but beat predicting no change between like cases. The others' mean misses were: HISS 0.36 eV (17%), r²SCAN 0.39 eV (18%). At the Si and Ge of a channel, its barriers counted from H₂ in the gas were on average 0.33 eV too low (21%), and its energies to free an H atom 0.48 eV too high (18%). Some of the measured barriers count from H₂ dissolved in the oxide, which could move that first error by 0.1 eV (6%) either way. Those are all in Si, SiGe, SiC or SiO₂, and no other material's, passivant's or step's energy was checked."}, {"for": ["H₂"], "about": "Plane-wave PAW DFT, with waves that fade out about a cutoff of 510 eV and end at 561, the one k-point (¼, ¼, ¼) and 0.01 eV of Gaussian smearing. A learned potential proposed each route, and r²SCAN and HSE06 each relaxed its ends and its elastic band, unless a member's note says otherwise. The other hybrids are single points on HSE06's path, and the other functionals on r²SCAN's. Each member has its own lowest route, so the partner atoms can differ, as well as what the series changes. A route has a start and an end. Each is this route's own local minimum, with the reactants or the products side by side, and their lowest form can lie well under it. A site alone was relaxed once from the clean stack's structure, with no search for lower forms. Against 10 measured activation energies of H₂'s reaction with dangling bonds and of the H's loss, with zero-point terms, HSE06 was 0.35 eV off on average (16% of their size). That missed our marks, but beat predicting no change between like cases. The others' mean misses were: HISS 0.36 eV (17%), r²SCAN 0.39 eV (18%). At the Si and Ge of a channel, its barriers counted from H₂ in the gas were on average 0.33 eV too low (21%), and its energies to free an H atom 0.48 eV too high (18%). Some of the measured barriers count from H₂ dissolved in the oxide, which could move that first error by 0.1 eV (6%) either way. Those are all in Si, SiGe, SiC or SiO₂, and no other material's, passivant's or step's energy was checked."}], "members": [{"member": "H that leaves", "note": "The step is H in the O vacancy → the vacancy + H on a nearby anion, in a cell of charge +1. In HSE06 and r²SCAN an atom over 5 Å away moves by over 0.4 Å between the ends, so the energies may include a change in the stack itself.", "HSE06": 1.06, "HISS": 1.27, "r²SCAN": 1.06}, {"member": "H₂", "note": "The step is the O vacancy + H₂ → 2 H on its cations. The two paths differ in whether Zn53–O139, Zn45–O63 and Zn47–O70 change, so some of the functionals' spread may come from that.", "HSE06": 1.22, "HISS": 1.27, "r²SCAN": 1.16, "r²SCAN+rVV10": 1.18, "RPBE": 1.29}], "agreement": {"margin": 0.05, "all methods": {"on_each_member's_sign": {"agree": 2, "disagree": 0}, "on_each_pair's_order": {"agree": 0, "disagree": 0, "too_close_to_tell": 1}}, "HISS against HSE06": {"on_each_member's_sign": {"agree": 2, "disagree": 0}, "on_each_pair's_order": {"agree": 0, "disagree": 0, "too_close_to_tell": 1}, "mean_difference": 0.13, "mean_absolute_difference_as_percent_of_the_mean_size": 11.4, "mean_absolute_difference_in_changes_between_members_as_percent_of_their_mean_size": 100.0}, "r²SCAN against HSE06": {"on_each_member's_sign": {"agree": 2, "disagree": 0}, "on_each_pair's_order": {"agree": 1, "disagree": 0}, "mean_difference": -0.03, "mean_absolute_difference_as_percent_of_the_mean_size": 2.6, "mean_absolute_difference_in_changes_between_members_as_percent_of_their_mean_size": 37.5}}}, {"quantity": "the reverse barrier, in eV", "methods_and_checks": [{"for": ["H that leaves"], "about": "Plane-wave PAW DFT, with waves that fade out about a cutoff of 510 eV and end at 561, the one k-point (¼, ¼, ¼) and 0.01 eV of Gaussian smearing. A learned potential proposed each route, and r²SCAN and HSE06 each relaxed its ends and its elastic band, unless a member's note says otherwise. The other hybrids are single points on HSE06's path, and the other functionals on r²SCAN's. Each member has its own lowest route, so the partner atoms can differ, as well as what the series changes. A route has a start and an end. Each is this route's own local minimum, with the reactants or the products side by side, and their lowest form can lie well under it. Against 10 measured activation energies of H₂'s reaction with dangling bonds and of the H's loss, with zero-point terms, HSE06 was 0.35 eV off on average (16% of their size). That missed our marks, but beat predicting no change between like cases. The others' mean misses were: HISS 0.36 eV (17%), r²SCAN 0.39 eV (18%). At the Si and Ge of a channel, its barriers counted from H₂ in the gas were on average 0.33 eV too low (21%), and its energies to free an H atom 0.48 eV too high (18%). Some of the measured barriers count from H₂ dissolved in the oxide, which could move that first error by 0.1 eV (6%) either way. Those are all in Si, SiGe, SiC or SiO₂, and no other material's, passivant's or step's energy was checked."}, {"for": ["H₂"], "about": "Plane-wave PAW DFT, with waves that fade out about a cutoff of 510 eV and end at 561, the one k-point (¼, ¼, ¼) and 0.01 eV of Gaussian smearing. A learned potential proposed each route, and r²SCAN and HSE06 each relaxed its ends and its elastic band, unless a member's note says otherwise. The other hybrids are single points on HSE06's path, and the other functionals on r²SCAN's. Each member has its own lowest route, so the partner atoms can differ, as well as what the series changes. A route has a start and an end. Each is this route's own local minimum, with the reactants or the products side by side, and their lowest form can lie well under it. A site alone was relaxed once from the clean stack's structure, with no search for lower forms. Against 10 measured activation energies of H₂'s reaction with dangling bonds and of the H's loss, with zero-point terms, HSE06 was 0.35 eV off on average (16% of their size). That missed our marks, but beat predicting no change between like cases. The others' mean misses were: HISS 0.36 eV (17%), r²SCAN 0.39 eV (18%). At the Si and Ge of a channel, its barriers counted from H₂ in the gas were on average 0.33 eV too low (21%), and its energies to free an H atom 0.48 eV too high (18%). Some of the measured barriers count from H₂ dissolved in the oxide, which could move that first error by 0.1 eV (6%) either way. Those are all in Si, SiGe, SiC or SiO₂, and no other material's, passivant's or step's energy was checked."}], "members": [{"member": "H that leaves", "note": "The step is H in the O vacancy → the vacancy + H on a nearby anion, in a cell of charge +1. In HSE06 and r²SCAN an atom over 5 Å away moves by over 0.4 Å between the ends, so the energies may include a change in the stack itself.", "HSE06": 0.43, "HISS": 0.5, "r²SCAN": 0.37}, {"member": "H₂", "note": "The step is the O vacancy + H₂ → 2 H on its cations. The two paths differ in whether Zn53–O139, Zn45–O63 and Zn47–O70 change, so some of the functionals' spread may come from that.", "HSE06": 2.15, "HISS": 2.24, "r²SCAN": 2.16, "r²SCAN+rVV10": 2.16, "RPBE": 2.18}], "agreement": {"margin": 0.05, "all methods": {"on_each_member's_sign": {"agree": 2, "disagree": 0}, "on_each_pair's_order": {"agree": 1, "disagree": 0}}, "HISS against HSE06": {"on_each_member's_sign": {"agree": 2, "disagree": 0}, "on_each_pair's_order": {"agree": 1, "disagree": 0}, "mean_difference": 0.08, "mean_absolute_difference_as_percent_of_the_mean_size": 6.2, "mean_absolute_difference_in_changes_between_members_as_percent_of_their_mean_size": 1.2}, "r²SCAN against HSE06": {"on_each_member's_sign": {"agree": 2, "disagree": 0}, "on_each_pair's_order": {"agree": 1, "disagree": 0}, "mean_difference": -0.025, "mean_absolute_difference_as_percent_of_the_mean_size": 2.7, "mean_absolute_difference_in_changes_between_members_as_percent_of_their_mean_size": 4.1}}}, {"quantity": "the reaction energy, in eV", "methods_and_checks": [{"for": ["H that leaves"], "about": "Plane-wave PAW DFT, with waves that fade out about a cutoff of 510 eV and end at 561, the one k-point (¼, ¼, ¼) and 0.01 eV of Gaussian smearing. A learned potential proposed each route, and r²SCAN and HSE06 each relaxed its ends and its elastic band, unless a member's note says otherwise. The other hybrids are single points on HSE06's path, and the other functionals on r²SCAN's. Each member has its own lowest route, so the partner atoms can differ, as well as what the series changes. A route has a start and an end. Each is this route's own local minimum, with the reactants or the products side by side, and their lowest form can lie well under it. Against 10 measured activation energies of H₂'s reaction with dangling bonds and of the H's loss, with zero-point terms, HSE06 was 0.35 eV off on average (16% of their size). That missed our marks, but beat predicting no change between like cases. The others' mean misses were: HISS 0.36 eV (17%), r²SCAN 0.39 eV (18%). At the Si and Ge of a channel, its barriers counted from H₂ in the gas were on average 0.33 eV too low (21%), and its energies to free an H atom 0.48 eV too high (18%). Some of the measured barriers count from H₂ dissolved in the oxide, which could move that first error by 0.1 eV (6%) either way. Those are all in Si, SiGe, SiC or SiO₂, and no other material's, passivant's or step's energy was checked."}, {"for": ["H₂"], "about": "Plane-wave PAW DFT, with waves that fade out about a cutoff of 510 eV and end at 561, the one k-point (¼, ¼, ¼) and 0.01 eV of Gaussian smearing. A learned potential proposed each route, and r²SCAN and HSE06 each relaxed its ends and its elastic band, unless a member's note says otherwise. The other hybrids are single points on HSE06's path, and the other functionals on r²SCAN's. Each member has its own lowest route, so the partner atoms can differ, as well as what the series changes. A route has a start and an end. Each is this route's own local minimum, with the reactants or the products side by side, and their lowest form can lie well under it. A site alone was relaxed once from the clean stack's structure, with no search for lower forms. Against 10 measured activation energies of H₂'s reaction with dangling bonds and of the H's loss, with zero-point terms, HSE06 was 0.35 eV off on average (16% of their size). That missed our marks, but beat predicting no change between like cases. The others' mean misses were: HISS 0.36 eV (17%), r²SCAN 0.39 eV (18%). At the Si and Ge of a channel, its barriers counted from H₂ in the gas were on average 0.33 eV too low (21%), and its energies to free an H atom 0.48 eV too high (18%). Some of the measured barriers count from H₂ dissolved in the oxide, which could move that first error by 0.1 eV (6%) either way. Those are all in Si, SiGe, SiC or SiO₂, and no other material's, passivant's or step's energy was checked."}], "members": [{"member": "H that leaves", "note": "The step is H in the O vacancy → the vacancy + H on a nearby anion, in a cell of charge +1. In HSE06 and r²SCAN an atom over 5 Å away moves by over 0.4 Å between the ends, so the energies may include a change in the stack itself.", "HSE06": 0.62, "HISS": 0.77, "r²SCAN": 0.69}, {"member": "H₂", "note": "The step is the O vacancy + H₂ → 2 H on its cations. The two paths differ in whether Zn53–O139, Zn45–O63 and Zn47–O70 change, so some of the functionals' spread may come from that.", "HSE06": -0.93, "HISS": -0.97, "r²SCAN": -1.0, "r²SCAN+rVV10": -0.98, "RPBE": -0.89}], "agreement": {"margin": 0.05, "all methods": {"on_each_member's_sign": {"agree": 2, "disagree": 0}, "on_each_pair's_order": {"agree": 1, "disagree": 0}}, "HISS against HSE06": {"on_each_member's_sign": {"agree": 2, "disagree": 0}, "on_each_pair's_order": {"agree": 1, "disagree": 0}, "mean_difference": 0.055, "mean_absolute_difference_as_percent_of_the_mean_size": 12.3, "mean_absolute_difference_in_changes_between_members_as_percent_of_their_mean_size": 12.3}, "r²SCAN against HSE06": {"on_each_member's_sign": {"agree": 2, "disagree": 0}, "on_each_pair's_order": {"agree": 1, "disagree": 0}, "mean_difference": 0.0, "mean_absolute_difference_as_percent_of_the_mean_size": 9.0, "mean_absolute_difference_in_changes_between_members_as_percent_of_their_mean_size": 9.0}}}]}